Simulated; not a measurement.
{"formula": "Cu2BeSnSe4", "space_group": "I-4", "property": "phonon spectrum", "method": {"name": "harmonic phonons by finite displacements in r²SCAN", "program": "The DFT code for the forces and phonopy 4.13 for the interpolation, with our own scripts for the force constants and sums", "known_error": "In our tests of r²SCAN on insulators without moments, the highest optical frequency at Γ, without any longitudinal shift, was typically 1.3% from the measured one (91 crystals) and the entropy at 298 K 1.2% (62), with nine in ten within about 6 and 4%, but one soft polar mode was 30% too low."}, "notes": ["The force constants are from frozen waves at 4 distinct wavevectors, on a superlattice that is at least 11 Å across.", "The LO–TO splitting is from Born charges and ε∞ found by perturbation theory with r²SCAN.", "The optical frequencies at Γ are without the shift of the longitudinal modes.", "The sums over the modes are given whether or not the crystal survives to each temperature, and leave out anharmonicity and thermal expansion.", "An instability between the calculated wavevectors could be missed, as could a weak one to a uniform strain.", "The Debye temperature is that of a Debye spectrum with the same mean frequency, and can lie far from the usual one, which rests on the sound waves.", "The dispersion's lines are in the reciprocal axes of the conventional cell, and run from Γ up to the wave that doubles the primitive cell. A point with * is interpolated, which is least sure for the lowest branches, and can make a real mode imaginary. At ζ = 0 the longitudinal modes have their shift for that direction.", "Wavevectors q are in the reciprocal axes of the conventional cell.", "The values leave out spin–orbit coupling.", "The remaining notes are on the crystal's structure and ground state.", "r²SCAN puts Cu's and Ag's filled d levels too high, so such a compound's gap is typically 0.6 to 1.1 eV too narrow, and can close."], "structure": {"cell": {"a": 5.593, "c": 11.016}, "sites": [["Cu", "2a", 0, 0, 0], ["Cu", "2c", 0, 0.5, 0.25], ["Be", "2b", 0, 0, 0.5], ["Sn", "2d", 0, 0.5, 0.75], ["Se", "8g", 0.224, 0.2507, 0.3871]], "relaxed_in": "r²SCAN", "starting_structure": "a calculated one, made by putting other elements into a structure from the Materials Project or the Crystallography Open Database and relaxing it with the learned potential PET-OMat"}, "values": {"has_imaginary_modes": false, "highest_frequency_cm-1": 473, "optical_frequencies_at_gamma_cm-1": [66, 66, 86, 95, 98, 98, 156, 156, 176, 180, 180, 184, 188, 188, 195, 224, 224, 236, 436, 456, 456], "highest_longitudinal_frequency_at_gamma_cm-1": 467, "frequencies_at_zone_boundary_cm-1": {"q = (1/2, 1/2, 0)": [53, 55, 56, 60, 62, 67, 87, 93, 124, 150, 161, 166, 177, 180, 183, 186, 195, 200, 226, 228, 236, 440, 458, 473], "q = (0, 0, 1)": [55, 55, 63, 63, 73, 79, 82, 82, 104, 145, 160, 160, 176, 184, 184, 188, 193, 200, 226, 226, 243, 448, 467, 467], "q = (1/2, 0, 1/2)": [56, 60, 68, 70, 74, 86, 96, 99, 114, 135, 151, 162, 178, 181, 185, 189, 190, 193, 227, 234, 237, 426, 464, 468]}, "dispersion_cm-1": {"(ζ, 0, 0)": {"ζ = 0": [0, 0, 0, 66, 66, 86, 95, 98, 99, 156, 159, 176, 180, 180, 184, 188, 189, 195, 224, 231, 236, 436, 456, 467], "ζ = 1/4*": [36, 40, 58, 67, 69, 81, 93, 99, 101, 150, 153, 174, 179, 180, 184, 188, 190, 194, 226, 233, 236, 430, 459, 467], "ζ = 1/2*": [59, 61, 64, 65, 80, 89, 95, 98, 111, 138, 150, 163, 176, 182, 184, 190, 190, 194, 227, 234, 237, 426, 464, 467], "ζ = 3/4*": [59, 62, 63, 72, 72, 83, 85, 88, 110, 149, 153, 156, 178, 180, 187, 188, 191, 196, 227, 232, 239, 438, 466, 468], "ζ = 1": [55, 55, 63, 63, 73, 79, 82, 82, 104, 145, 160, 160, 176, 184, 184, 188, 193, 200, 226, 226, 243, 448, 467, 467]}, "(ζ, ζ, 0)": {"ζ = 0": [0, 0, 0, 66, 66, 86, 95, 98, 99, 156, 159, 176, 180, 180, 184, 188, 189, 195, 224, 231, 236, 436, 456, 467], "ζ = 1/8*": [22, 28, 45, 65, 69, 82, 94, 96, 103, 152, 157, 177, 179, 180, 183, 187, 191, 195, 225, 231, 237, 433, 457, 467], "ζ = 1/4*": [40, 53, 63, 67, 76, 80, 86, 94, 107, 143, 158, 173, 178, 179, 182, 189, 193, 195, 226, 232, 236, 431, 460, 467], "ζ = 3/8*": [52, 58, 59, 64, 67, 74, 84, 94, 118, 146, 159, 169, 176, 179, 183, 189, 194, 198, 227, 230, 236, 436, 459, 471], "ζ = 1/2": [53, 55, 56, 60, 62, 67, 87, 93, 124, 150, 161, 166, 177, 180, 183, 186, 195, 200, 226, 228, 236, 440, 458, 473]}, "(0, 0, ζ)": {"ζ = 0": [0, 0, 0, 66, 66, 86, 96, 98, 98, 156, 156, 176, 180, 182, 188, 188, 190, 195, 224, 224, 242, 448, 456, 456], "ζ = 1/4*": [19, 19, 31, 66, 66, 84, 95, 96, 96, 157, 157, 175, 178, 181, 187, 187, 188, 198, 225, 225, 242, 448, 457, 457], "ζ = 1/2*": [36, 36, 60, 65, 65, 80, 91, 91, 93, 158, 158, 166, 176, 184, 186, 186, 189, 200, 225, 225, 242, 448, 461, 461], "ζ = 3/4*": [49, 49, 64, 64, 75, 77, 85, 85, 96, 153, 160, 160, 176, 185, 185, 187, 191, 200, 226, 226, 243, 448, 465, 465], "ζ = 1": [55, 55, 63, 63, 73, 79, 82, 82, 104, 145, 160, 160, 176, 184, 184, 188, 193, 200, 226, 226, 243, 448, 467, 467]}}, "density_of_states": {"bin_width_cm-1": 25, "percent_of_modes": [0, 2, 18, 13, 4, 3, 9, 25, 0, 12, 0, 0, 0, 0, 0, 0, 0, 4, 8]}, "mean_frequency_cm-1": 180, "mean_frequency_by_element_cm-1": {"Cu": 117, "Be": 435, "Sn": 140, "Se": 158}, "debye_temperature_of_the_mean_frequency_K": 346, "widest_gap_cm-1": 183, "branch_groups": [{"branches": 9, "range_cm-1": [0, 126], "kinetic_energy_percent": {"Se": 41, "Cu": 39, "Sn": 19}}, {"branches": 9, "range_cm-1": [135, 202], "kinetic_energy_percent": {"Se": 70, "Cu": 27}}, {"branches": 3, "range_cm-1": [224, 243], "kinetic_energy_percent": {"Se": 62, "Sn": 37}}, {"branches": 1, "range_cm-1": [426, 448], "kinetic_energy_percent": {"Be": 95}}, {"branches": 2, "range_cm-1": [456, 473], "kinetic_energy_percent": {"Be": 94}}], "zero_point_energy_meV_per_atom": 33.5, "vibrational_free_energy_meV_per_atom": {"50 K": 33, "100 K": 28, "200 K": 8, "298 K": -23, "600 K": -160, "1000 K": -401}, "vibrational_entropy_J_per_K_mol_atoms": {"50 K": 4.6, "100 K": 12.8, "200 K": 25.7, "298 K": 34.6, "600 K": 51.2, "1000 K": 63.8}, "isochoric_heat_capacity_J_per_K_mol_atoms": {"50 K": 8.2, "100 K": 15.6, "200 K": 21.2, "298 K": 23.0, "600 K": 24.4, "1000 K": 24.7}, "isochoric_specific_heat_at_298_K_J_per_g_K": 0.322, "mean_on_site_force_constant_N_per_m": {"Cu": 61, "Be": 104, "Sn": 179, "Se": 138}, "rms_displacement_along_one_axis_at_298_K_Å": {"Cu": 0.126, "Be": 0.107, "Sn": 0.094, "Se": 0.095}, "rms_displacement_along_one_axis_at_0_K_Å": {"Cu": 0.053, "Be": 0.071, "Sn": 0.038, "Se": 0.042}, "rms_displacement_by_axis_at_298_K_Å": {"Cu": {"c": 0.126, "perpendicular to c": 0.126}, "Be": {"c": 0.106, "perpendicular to c": 0.108}, "Sn": {"c": 0.092, "perpendicular to c": 0.095}, "Se": {"c": 0.096, "perpendicular to c": 0.095}}}, "ground_state": {"method": "r²SCAN", "program": "dft", "energy_above_hull_meV_per_atom": 18, "magnetic_order": "none"}, "notes_on_the_results": {"notes": ["The zone's boundary is listed only where a wave doubles the cell. The softest mode there has 40% of its kinetic energy on Se, 33% on Cu and 27% on Sn, and moves the atoms mostly perpendicular to c. Cu moves furthest."]}, "run_times": {"this_property": ["r²SCAN single point (8 atoms, 288 k-points): 26 s on 4 vCPUs (AMD EPYC).", "r²SCAN single point, 58 runs: from 16 s (8 atoms, 288 k-points) to 54 s (16 atoms, 144 k-points) on 16 vCPUs (AMD EPYC), summing to 33 min.", "r²SCAN DFPT permittivity and Born charges with their ground state (8 atoms, 245 k-points, further k-points of its own for the field's response): 88 s on 16 vCPUs (AMD EPYC).", "phonopy, phonon spectrum and thermal properties from given force constants (8 atoms): 4 s on 4 vCPUs (AMD EPYC).", "phonopy, phonon density of states from given force constants (8 atoms): 3 s on 4 vCPUs (AMD EPYC).", "phonopy, phonon dispersion from given force constants (8 atoms): 2 s on 4 vCPUs (AMD EPYC).", "Together these used 9.3 vCPU-hours."]}}